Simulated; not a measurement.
{"formula": "KAg2NbSe4", "space_group": "Ama2", "property": "spin–orbit splittings at the band edges", "method": {"name": "r²SCAN with spin–orbit coupling", "program": "dft", "known_error": "In our tests on 11 semiconductors with no atom heavier than tellurium, r²SCAN's split-off energies were typically 5% under the measured ones (in Carrier and Wei, arXiv:cond-mat/0403409), while its gaps are usually too narrow, and its spin splittings have had only one test against measurement (Sakano et al., arXiv:1205.3005)."}, "notes": ["The bands, and so the gap, were made self-consistent with spin–orbit coupling, with no atom moved.", "Coordinates of k are in the reciprocal axes of the conventional cell.", "The remaining notes are on the crystal's structure and ground state.", "r²SCAN+rVV10 puts Cu's and Ag's filled d levels too high, so such a compound's gap is typically 0.6 to 1.1 eV too narrow, and can close."], "values": {"r²SCAN_gap_without_the_coupling_eV": 1.6, "r²SCAN_gap_with_the_coupling_eV": 1.59, "valence_top_at": "near k = (0.02, 0.5, 0.5)", "conduction_bottom_at": "near k = (0, 0.04, 0.46)", "valence_spin_splitting_meV": 5, "valence_spin_splitting_coefficient_α_eV_Å": 0.15, "conduction_spin_splitting_meV": 1}, "structure": {"cell": {"a": 7.883, "b": 19.552, "c": 6.019}, "sites": [["K", "4b", 0.25, 0.1833, 0], ["Ag", "4a", 0, 0, 0.2817], ["Ag", "4b", 0.25, 0.3809, 0.2277], ["Nb", "4b", 0.25, 0.3839, 0.7269], ["Se", "4b", 0.25, 0.2802, 0.5107], ["Se", "4b", 0.25, 0.4875, 0.4903], ["Se", "8c", -0.0076, 0.3786, 0.9548]], "relaxed_in": "r²SCAN+rVV10", "starting_structure": "a calculated one from the Materials Project"}, "ground_state": {"method": "r²SCAN+rVV10", "program": "dft", "energy_above_hull_meV_per_atom": 21, "magnetic_order": "none"}, "notes_on_the_results": {"notes": ["Without the coupling, neither edge is a threefold level that lies clear of the other bands, so no split-off energy is given.", "Spins at the valence edge: the band's two branches lie 5.1 meV apart. The edge lies 0.017 Å⁻¹ from the zone-boundary point k = (0, 0.5, 0.5), where time reversal makes them meet, and under 1 meV higher than the band there. Near that point they part by 2αk, with a linear coefficient α of 0.15 eV Å along [1 0 0], 0.06 roughly along [0 0 1], and next to nothing at right angles to both. The spins mix Rashba's pattern with Dresselhaus's. Their component along any one axis makes up at most 87% of their squared length, with each direction of k weighted by its splitting squared. The points that are equivalent to it, or nearly, have other axes, and over them all the share is 64%. Rashba's pattern makes up 82% of the spins' squared length, with the same weights.", "Spins at the conduction edge: the band's two branches lie within 1 meV of each other. The edge lies 0.154 Å⁻¹ from the zone-boundary point k = (0, 0.5, 0.5), where time reversal makes them meet, and 12 meV lower than the band there. That is more than the splitting, so the edge has been moved by something else, and no linear coefficient describes it. Close to that point the band's branches part by 2αk, with α of 0.06 eV Å across [0 2 −1] and next to nothing along it, which doesn't count as the edge's."]}, "run_times": {"this_property": ["r²SCAN single point, 2 runs (16 atoms): 24 s (24 k-points) and 55 s (96 k-points) on 4 vCPUs (AMD EPYC).", "r²SCAN single point with band energies, 2 runs (16 atoms, 24 k-points): 24 s (bands at 35 k-points) and 29 s (bands at 50 k-points) on 16 vCPUs (AMD EPYC).", "r²SCAN+SOC single point with band energies (16 atoms, 24 k-points, with a search for the band edges over many further k-points): 2.2 min on 16 vCPUs (AMD EPYC).", "Together these used 55 vCPU-minutes."]}}